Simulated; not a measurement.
{"formula": "AgGaSiSe4", "space_group": "I-4", "property": "point defect", "of": {"defect": "Ga on Si's site"}, "method": {"name": "r²SCAN+rVV10 supercell at one k-point, searched from several starting structures in PBEsol, corrected for its size, and set against HSE06's band edges", "program": "VASP 6.6.1, with our DFT code for the band edges and the permittivity, and pydefect 0.10.1 for the correction"}, "notes": ["Charges from +1 to −1 were calculated, in a supercell of 56 atoms whose images lie 11.5 Å apart. There, at one mean-value k-point, away from Γ, VASP relaxed seven defect structures with PBEsol, and then, with r²SCAN+rVV10, the best at each charge that the defect held. A relaxation stops, often at its first step in the second functional, once it is predicted to gain under 4 meV more in the first or 8 meV in the second, and that gain is counted. One that runs out of steps may have up to 50 meV left. The size correction (after Kumagai and Oba) uses a static permittivity of 9.3 to 10.0 by axis.", "The remaining notes are on the crystal's structure and ground state.", "r²SCAN+rVV10 puts Cu's and Ag's filled d levels too high, so such a compound's gap is typically 0.6 to 1.1 eV too narrow, and can close."], "caution": "Some of these results are doubtful; see the notes after them.", "values": {"host_band_gap_eV": 2.64, "stable_charges": [0, -1], "further_charges_may_be_stable": true, "transition_levels": [{"charges": "0/-1", "above_valence_band_eV": null, "below_conduction_band_eV": null}], "formation_energy_with_fermi_level_at_valence_band_top_eV": {"0": null, "-1": 1.16}, "formation_energy_with_fermi_level_in_mid_gap_eV": -0.17, "growth_for_these_energies": {"favours_the_defect": "most", "chemical_potentials_from_elements_at_0_K_eV": {"Ga": -1.74, "Si": -1.57}, "in_equilibrium_with": ["elemental Se", "solid Ga₂Se₃ from the Materials Project", "solid AgGaSe₂ from the Materials Project"]}, "opposite_growth": {"chemical_potentials_from_elements_at_0_K_eV": {"Ga": -0.6, "Si": 0.0}, "in_equilibrium_with": ["elemental Ag", "solid SiSe₂ (structure by analogy)"], "adds_to_formation_energy_eV": 0.44}}, "structure": {"cell": {"a": 5.749, "c": 10.253}, "sites": [["Ag", "2a", 0, 0, 0], ["Ga", "2c", 0, 0.5, 0.25], ["Si", "2b", 0, 0, 0.5], ["Se", "8g", 0.2146, 0.2336, 0.6346]], "relaxed_in": "r²SCAN+rVV10", "starting_structure": "a guess, made by putting other elements into a structure that a learned potential had relaxed, and scaling its cell"}, "ground_state": {"method": "r²SCAN+rVV10", "program": "our DFT code", "energy_above_hull_meV_per_atom": 0, "magnetic_order": "none"}, "notes_on_the_results": {"notes": ["Aligned by the mean electrostatic potential, HSE06's valence-band top lies 0.38 eV below r²SCAN+rVV10's, and its conduction-band bottom 0.24 eV above r²SCAN+rVV10's, whose gap is 2.02 eV with the supercell's settings. Unless it is said below, a deep level stays put while those edges move, so its depth changes by that edge's shift.", "The level (0/−1) isn't settled: at a charge of 0, the search for a trapped hole found only one that has at most a quarter of its orbital on any one atom, and whose depth this method can't give. Such a carrier can still be a small polaron that one atom shares with its neighbours. By r²SCAN or r²SCAN+rVV10, with the self-interaction taken out, most that we examined had over two thirds of their orbital on seven atoms. It isn't known whether the defect can turn positive.", "At a charge of −1, it has 4 Se at 2.40 Å, where Si had 4 Se at 2.29 Å.", "These further numbers aren't settled. At a charge of 0 the search for a trapped hole found one that is bound by 0.32 eV, but only 18% of it lies on its leading atom. The distortion that traps the hole costs 0.24 eV, so that its light would peak at 2.08 eV.", "These numbers aren't settled, and are only for information. With the Fermi level at the valence-band top, the formation energy came out at 1.02 eV or less at a charge of 0. A bound isn't a run's energy, but that of the next charge with a weakly bound carrier added.", "With the Fermi level less than 1.49 eV below the conduction-band bottom its energy is below zero, so it would form until it had pushed the Fermi level back.", "Only the nearest neighbours are listed, so longer bonds may be left out. HSE06 often makes so wide a gap too narrow, by a few tenths of an eV or, in the widest, by over 2 eV, so levels may lie further from one edge or both than is given, and one just inside the true gap may be missed. The edges' error also passes into the formation energies of charged states, and of those with a shallow or localised carrier."], "on_the_method": {"known_error": "This sort of defect wasn't checked systematically, but donors' levels deeper than 0.1 eV were 0.4 eV from measured ones on average, and anion vacancies' 0.6 eV; formation energies were 0.5 eV off for Schottky and Frenkel pairs, nearly all in halides, and a like calculation of neutral oxygen vacancies was 0.8 eV off."}}, "run_times": {"this_property": ["Our DFT code, r²SCAN single point, 2 runs (7 atoms): 9 s (4×4×4 k-mesh) and 13 s (245 k-points) on 4 vCPUs (AMD EPYC).", "Our DFT code, r²SCAN single point with band energies, 2 runs (7 atoms, 4×4×4 k-mesh): 8 s (bands at 13 k-points) and 14 s (bands at 63 k-points) on 4 vCPUs (AMD EPYC).", "Our DFT code, HSE06 single point with band energies (7 atoms, 4×4×4 k-mesh, bands at 3 k-points): 2.2 min on 16 vCPUs (Intel Xeon).", "Our DFT code, r²SCAN single point with band energies (7 atoms, 5×5×5 k-mesh, bands at 4 k-points): 14 s on 4 vCPUs (Intel Xeon).", "Our DFT code, r²SCAN DFPT Γ-point phonons, permittivity and Born charges with their ground state (7 atoms, 5×5×5 k-mesh, further k-points of its own for the field's response): 51 s on 16 vCPUs (Intel Xeon).", "pydefect, finite-size charge corrections, 9 runs: 2 to 3 s each on 4 vCPUs, summing to 20 s.", "Its runs, timed or not, include those on the perfect crystal, and any on an element, but not those behind its hull of competing phases."]}}